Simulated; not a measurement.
{"reaction": "[Ga(C₁₀H₁₃N₂O₈)(H₂O)] ⇌ [Ga(C₁₀H₁₂N₂O₈)]⁻ + H₂O + H⁺", "what": "Loss of a proton from Ga(III) with 1 × ethylenediaminetetraacetate, at a net charge of 0", "ligand": {"name": "ethylenediaminetetraacetate", "as_a_neutral_molecule": "C₁₀H₁₆N₂O₈", "SMILES_without_its_movable_protons,_and_with_its_donors_numbered": "[O-:3]C(=[O:7])C[N:1](CC([O-:4])=[O:8])CC[N:2](CC([O-:5])=[O:9])CC([O-:6])=[O:10]"}, "about": "An equilibrium in water at 25 °C and infinite dilution, of the sort that decides what wet etches, cleans and polishes dissolve and keep in solution. A complex here has one central atom, and is given in its lowest form found, with whatever number of bound waters that has. Ions and ligands are crossed to fill series, so many of these species would really precipitate, polymerise or react further, or form too slowly to be seen, and none of that is considered.", "series": ["Loss of a proton from M(III) with 1 × ethylenediaminetetraacetate, at a net charge of 0", "Loss of a proton from Ga(III) with 1 × L, at a net charge of 0", "Loss of a proton from Ga(III) with n × ethylenediaminetetraacetate, at a net charge of +4 − 4n", "Loss of a proton from Ga(III) with 1 × ethylenediaminetetraacetate, at a net charge of q"], "method": {"solvent": "There are two models of the water, both inside a continuum. The fuller one gives each solute 12 explicit outer waters, beyond any that are bound to its centre. The other has no outer waters. The continuum has no hydrogen bonds, and hydrates small or highly charged ions too weakly, so without outer waters a reaction that neutralises charge is often too favourable by many powers of ten.", "structures": "The learned potential OrbMol-v2, with a cheap continuum and corrections from DFT, searched the number of bound waters, the donors, the protons' places, the shape and the conformation. The lowest forms were then relaxed in B3LYP-D4 by PySCF, in C-PCM water with SMD's radii, with def2-SVP on H to F, def2-TZVP on heavier atoms (less the main groups' f functions), and diffuse functions on N, chalcogens and halogens. They were ranked by their free energy in ωB97M-V, the main method, less 8 kJ/mol for each bound water, which is our estimate of its gain from outer waters. The lowest was given outer waters, as were any close second and any likely form with one or two more bound waters, which may last only among outer ones. The lowest of those was then taken, by that method and the potential's vibrations, or by DFT's own where those were in doubt. It's used in every method. The model with no outer waters uses the form from which that cluster was begun, which needn't be its own lowest. Except under its clusters, a species is described below as it is with no outer waters.", "outer_waters": "The learned potential searched about 250 arrangements of the outer waters on that form, and B3LYP-D4 relaxed the whole of the likeliest cluster in which the solute keeps its protons and ligands. Its vibrations are from one-sided differences of DFT's forces, less the potential's estimate of their anharmonic error. A solute X has the chemical potential of X(H₂O)₁₂, less that of (H₂O)₁₂ at a twelfth of the liquid's concentration. One minimum so stands for the liquid's many arrangements. Bound waters may come off as it relaxes, which leaves more than 12 outer ones, and those further ones are subtracted at water's own chemical potential. The solute's conformation isn't searched again among the waters, so it may keep an inner hydrogen bond that they would really open. A free ligand, or an ion with only water's ligands, usually has the mean of two or three independent searches. Any CCSD(T) value with outer waters is ωB97M-V's, plus what CCSD(T) changes in the reaction without them, in which each proton is for this counted as H₃O⁺ less H₂O. There is none if a species has another form among the waters.", "free_energies": "All methods share the terms for nuclear motion: a rigid rotor with B3LYP-D4's unscaled harmonic vibrations, from differences of its forces, with Grimme's free-rotor entropy for modes under about 100 cm⁻¹. Small imaginary wavenumbers, which waters' nearly free turns often give, count as real. The terms include the spin's multiplicity and the symmetry number, which for a complex and its clusters is that of its donors on the nearest ideal polyhedron, halved if it's chiral and its ligand isn't. A linear complex has the whole molecule's, if that is larger. Other forms, conformers and orbital degeneracy aren't counted. Solutes are at 1 mol/L, and water is the pure liquid.", "energies": "Final energies are single points by PySCF, in the def2-TZVPD basis with density fitting, in SMD's continuum of water at 25 °C, with SMD18's radii for Br and I and at least 2 Å for each metal. Elements past Kr have def2's scalar-relativistic core potentials, and there is no other relativity, no spin–orbit coupling and no counterpoise correction. The second continuum is C-PCM, with 1.2 times the van der Waals radii (1.32 Å for H, and at least 2.4 Å for metals) and no surface tensions. The values in a vacuum are on the same structures. There most ions with two or more negative charges don't bind their last electrons, which only the basis holds in.", "water": "With outer waters, a water molecule's chemical potential is the step from (H₂O)₁₂ to (H₂O)₁₃, by the means of about 16 searches of each. Without them, it's that of one molecule in the continuum, at 55.34 mol/L.", "protons": "With outer waters, the proton's chemical potential is calculated, as the step from (H₂O)₁₂ to H⁺(H₂O)₁₂. Without them it isn't calculated: its hydration free energy is −1112.5 kJ/mol, which Tissandier and colleagues derived from measurements (as given by Kelly, Cramer and Truhlar, J. Phys. Chem. B 111, 408).", "properties": "Charges, spins and Wiberg's bond orders are of ωB97M-V's orbitals in SMD, in intrinsic atomic orbitals that are built on the free atoms' Hartree–Fock orbitals. The frontier levels are that calculation's too, where the lowest empty one is often a diffuse state, and the dipole is about the centre of mass.", "tests": "Of 464 species that were searched again with twice the starts, 13 came out over 14 kJ/mol lower with outer waters, which is 2.5 powers of ten in a constant, and 13 as much higher. The largest fall was 25 kJ/mol. Of 925 searches of outer waters on ions that had several, 1 ended over 25 kJ/mol above their middle one, or the lower of two. Such a stray is left out, but wouldn't be noticed in a complex with a ligand, which nearly always has only one. In 189 reactions with no outer waters, ωB97M-V/def2-QZVPPD was 2.9 kJ/mol from the main method on average (4.2% of their free energies' mean size). In 189 reactions with no outer waters, ωB97M-V by Psi4 was 0.9 kJ/mol from the main method on average (1.3% of their free energies' mean size).", "runs": "The runs below include those on rival forms, whose warnings needn't apply to the forms that are used."}, "doubts": ["Some of these results are doubtful; see the notes after them."], "results": [{"model": "with 12 outer waters", "equation": "[Ga(C₁₀H₁₃N₂O₈)(H₂O)] ⇌ [Ga(C₁₀H₁₂N₂O₈)]⁻ + H₂O + H⁺", "known_error": "Against 183 pKa values of complexes and oxoacids that were measured, or follow from measured constants, ωB97M-V's values with 12 outer waters were 1.6 powers of ten off on average (26% of their mean size), with a mean error of −0.3. The other methods' average misses were: PBE0-D3(BJ) 2.2, r²SCAN-D4 2.6, CCSD(T) 2.1 (on 81). Between like-charged cases that differ only in the ion or the ligand, the 1548 changes were off by 55% of their measured mean size, and 90% of the 1221 of a power of ten or more had the right sign. Within one oxidation state, the 563 changes were off by 80% of their measured mean size, and 85% of the 362 of a power of ten or more had the right sign. The check of ωB97M-V, whose marks were 2 powers of ten, 50% and 85%, was missed. For the 50 with this case's charges, the mean error was −1.0, with a standard deviation of 2.2. For the 4 with this ion, the mean error was +0.5. For the 13 with this ligand, the mean error was −0.3, with a standard deviation of 1.9.", "scatter": "Independent searches of one solute's outer waters scatter by about 6 kJ/mol, which here is a standard deviation of about 1.4 in the value.", "pKa": {"ωB97M-V": 1.7, "PBE0-D3(BJ)": 1.4, "r²SCAN-D4": 2.5}, "agreement": "The 3 methods agree in sign, and span 1.1, or 65% of ωB97M-V's value. They share the structures and the model of the water, whose errors aren't in that spread."}, {"model": "with no outer waters", "equation": "[Ga(C₁₀H₁₃N₂O₈)(H₂O)] ⇌ [Ga(C₁₀H₁₂N₂O₈)]⁻ + H₂O + H⁺", "known_error": "Against 184 pKa values of complexes and oxoacids that were measured, or follow from measured constants, ωB97M-V's values with no outer waters were 3.7 powers of ten off on average (61% of their mean size), with a mean error of −1.6. The other methods' average misses were: PBE0-D3(BJ) 3.7, r²SCAN-D4 3.6, LC-ωPBE-D3(BJ) 3.8, CCSD(T) 4.3 (on 98). Between like-charged cases that differ only in the ion or the ligand, the 1583 changes were off by 91% of their measured mean size, and 87% of the 1256 of a power of ten or more had the right sign. Within one oxidation state, the 564 changes were off by 118% of their measured mean size, and 85% of the 363 of a power of ten or more had the right sign. The check of ωB97M-V, whose marks were 2 powers of ten, 50% and 85%, was missed. For the 51 with this case's charges, the mean error was −1.4, with a standard deviation of 3.9. For the 4 with this ion, the mean error was −5.2. For the 13 with this ligand, the mean error was +0.3, with a standard deviation of 4.3.", "pKa": {"ωB97M-V": -5.1, "PBE0-D3(BJ)": -2.2, "r²SCAN-D4": -2.9, "LC-ωPBE-D3(BJ)": -3.2}, "agreement": "The 4 methods agree in sign, and span 2.9, or 57% of ωB97M-V's value. They share the structures and the model of the water, whose errors aren't in that spread.", "in_another_continuum": {"ωB97M-V in C-PCM": -6.7}}], "free_energy's_parts_kJ_per_mol": {"ωB97M-V energy in a vacuum": 1288.1, "ωB97M-V SMD solvation": -122.9, "the protons' cited hydration": -1112.5, "B3LYP-D4 nuclear motion, with spin and symmetry": -81.7, "total with no outer waters": -29.1, "ωB97M-V change to the model with outer waters": 38.6, "total with 12 outer waters": 9.4}, "second_search": {"about": "The species were searched again, with twice the starts and other random numbers, and their outer waters once more. The record's other values are the first search's.", "equation": "[Ga(C₁₀H₁₃N₂O₈)(H₂O)] ⇌ [Ga(C₁₀H₁₂N₂O₈)]⁻ + H₂O + H⁺", "ωB97M-V's pKa": {"with 12 outer waters": 1.1, "with no outer waters": -5.2}, "ωB97M-V_free_energy_above_the_first_search's_form_with_no_outer_waters_kJ_per_mol": {"[Ga(C₁₀H₁₃N₂O₈)(H₂O)]": 0.1, "[Ga(C₁₀H₁₂N₂O₈)]⁻": -0.3}}, "species": [{"species": "[Ga(C₁₀H₁₃N₂O₈)(H₂O)]", "spin": "singlet", "coordination_number": 6, "shape": "octahedral", "opposite_each_other": ["H₂O and amine N of C₁₀H₁₃N₂O₈", "amine N of C₁₀H₁₃N₂O₈ and carboxyl O of C₁₀H₁₃N₂O₈", "carboxyl O of C₁₀H₁₃N₂O₈ and carboxyl O of C₁₀H₁₃N₂O₈"], "bonds_to_the_centre": [{"donor": "carboxyl O of C₁₀H₁₃N₂O₈", "B3LYP-D4_lengths_Å": [1.955, 1.967, 1.973], "ωB97M-V_bond_orders": [0.45, 0.45, 0.45]}, {"donor": "amine N of C₁₀H₁₃N₂O₈", "B3LYP-D4_lengths_Å": [2.105, 2.216], "ωB97M-V_bond_orders": [0.35, 0.33]}, {"donor": "H₂O", "B3LYP-D4_lengths_Å": [1.995], "ωB97M-V_bond_orders": [0.41]}], "ωB97M-V_charges_e": {"Ga": 1.22, "C₁₀H₁₃N₂O₈": -1.39, "H₂O": 0.17}, "the_ligands'_movable_protons_are_on": {"carboxyl O": 1}, "most_positive_proton": {"on": "O", "ωB97M-V_charge_e": 0.441, "B3LYP-D4_bond_length_Å": 0.972}, "ωB97M-V_levels_eV": {"highest filled": -10.131, "lowest empty": 0.708}, "ωB97M-V_dipole_D": 17.71, "ωB97M-V_SMD_solvation_energy_kJ_per_mol": -237.4, "B3LYP-D4_zero_point_energy_kJ_per_mol": 729.6, "symmetry_number": 0.5, "searched": {"relaxations by the learned potential": 396, "constitutions ranked by DFT": 32, "forms that DFT began to relax": 9}, "other_forms": [{"form": "[Ga(C₁₀H₁₃N₂O₈)]", "spin": "singlet", "shape": "octahedral", "donors": {"carboxyl O of C₁₀H₁₃N₂O₈": 4, "amine N of C₁₀H₁₃N₂O₈": 2}, "the_ligands'_movable_protons_are_on": {"carboxyl O": 1}, "free_energy_above_it_with_no_outer_waters_kJ_per_mol": {"ωB97M-V": -2.0, "PBE0-D3(BJ)": 0.2, "r²SCAN-D4": 3.3, "LC-ωPBE-D3(BJ)": -5.1}}], "B3LYP-D4_harmonic_wavenumbers_cm⁻¹": "31 42 48 57 76 110 114 131 160 167 178 197 209 219 243 245 267 269 297 313 339 349 370 380 402 408 430 442 450 489 506 539 541 552 578 585 610 650 668 694 720 739 749 754 834 876 919 932 937 942 972 976 981 987 997 1011 1044 1080 1094 1125 1128 1184 1201 1242 1272 1290 1291 1308 1331 1335 1337 1342 1351 1365 1373 1381 1388 1411 1421 1429 1432 1446 1456 1472 1479 1616 1670 1675 1683 1744 3065 3074 3078 3081 3081 3084 3121 3134 3140 3141 3145 3150 3170 3682 3760", "B3LYP-D4_atoms_Å": "Ga 0.000 0.000 0.000; O 2.799 -0.129 -2.197; C 3.424 0.629 -1.471; O 4.581 1.156 -1.835; C 3.009 1.141 -0.110; N 2.084 0.304 0.690; C 2.635 -1.055 0.921; C 1.556 -2.118 1.087; O 0.365 -1.799 0.707; O 1.862 -3.227 1.532; C 1.891 1.038 1.991; C 0.634 0.626 2.738; N -0.552 0.807 1.864; C -0.881 2.235 1.617; C -0.469 2.737 0.231; O -0.072 1.851 -0.623; O -0.554 3.940 -0.019; C -1.737 0.023 2.269; C -2.561 -0.387 1.043; O -1.929 -0.404 -0.085; O -3.743 -0.709 1.178; H 3.927 1.334 0.467; H 2.529 2.114 -0.295; H 3.303 -1.067 1.795; H 3.226 -1.369 0.049; H 2.772 0.878 2.630; H 1.851 2.110 1.759; H 0.544 1.241 3.647; H 0.673 -0.424 3.050; H -0.419 2.877 2.380; H -1.968 2.379 1.687; H -2.366 0.573 2.983; H -1.404 -0.907 2.752; O 0.258 -0.594 -1.887; H 0.037 -1.532 -2.017; H 1.226 -0.492 -2.116; H 4.799 0.890 -2.751", "forms_compared_with_outer_waters": {"about": "Each is from its own search, and as DFT left it. Their free energies are by ωB97M-V and B3LYP-D4's vibrations, since the learned potential's were in doubt here.", "forms": [{"form": "[Ga(C₁₀H₁₃N₂O₈)(H₂O)]", "spin": "singlet", "shape": "octahedral", "donors": {"amine N of C₁₀H₁₃N₂O₈": 2, "carboxyl O of C₁₀H₁₃N₂O₈": 3, "H₂O": 1}, "the_ligands'_movable_protons_are_on": {"carboxyl O": 1}, "free_energy_kJ_per_mol": 0}, {"form": "[Ga(C₁₀H₁₃N₂O₈)]", "spin": "singlet", "shape": "octahedral", "donors": {"carboxyl O of C₁₀H₁₃N₂O₈": 4, "amine N of C₁₀H₁₃N₂O₈": 2}, "the_ligands'_movable_protons_are_on": {"carboxyl O": 1}, "free_energy_kJ_per_mol": 12}]}, "its_clusters_with_outer_waters": [{"hydrogen_bonds_given_to_the_outer_waters": 2, "hydrogen_bonds_taken_from_them": 7, "ωB97M-V_charge_on_them_e": -0.1, "B3LYP-D4_bonds_to_the_centre_Å": {"carboxyl O of C₁₀H₁₃N₂O₈": [1.966, 1.98, 1.981], "amine N of C₁₀H₁₃N₂O₈": [2.112, 2.208], "H₂O": [1.948]}, "ωB97M-V_chemical_potential_less_that_with_no_outer_waters_kJ_per_mol": -28.1}], "the_first_cluster's_B3LYP-D4_atoms_Å": "Ga 0.000 0.000 0.000; O 2.491 -0.582 -2.403; C 2.967 0.516 -2.105; O 3.599 1.282 -2.946; C 2.887 1.141 -0.729; N 2.145 0.409 0.326; C 2.771 -0.900 0.641; C 1.768 -1.948 1.096; O 0.520 -1.676 0.919; O 2.183 -3.008 1.578; C 2.140 1.304 1.536; C 1.025 0.979 2.515; N -0.286 1.035 1.819; C -0.689 2.417 1.456; C -0.469 2.759 -0.015; O -0.197 1.780 -0.811; O -0.586 3.933 -0.381; C -1.371 0.302 2.503; C -2.375 -0.242 1.486; O -1.921 -0.388 0.279; O -3.516 -0.543 1.832; H 3.923 1.329 -0.398; H 2.416 2.123 -0.866; H 3.553 -0.788 1.407; H 3.243 -1.310 -0.260; H 3.112 1.234 2.044; H 2.034 2.337 1.182; H 1.054 1.705 3.342; H 1.142 -0.022 2.946; H -0.159 3.154 2.077; H -1.764 2.548 1.643; H -1.884 0.930 3.245; H -0.944 -0.566 3.025; O -0.040 -0.842 -1.756; H -0.526 -1.730 -1.836; H 0.875 -0.943 -2.109; H 3.524 0.959 -3.956; O -1.261 -3.802 0.565; H -0.728 -3.007 0.784; H -0.653 -4.536 0.806; O -0.605 -2.465 -4.728; H 0.353 -2.245 -4.758; H -0.756 -2.843 -3.840; O -3.416 -1.110 -1.899; H -4.367 -1.164 -1.721; H -2.996 -0.798 -1.062; O -1.427 -3.021 -2.025; H -1.381 -3.441 -1.126; H -2.289 -2.548 -2.040; O 2.874 4.189 -3.022; H 3.047 3.234 -2.970; H 1.892 4.276 -3.017; O 0.104 4.525 -3.000; H -0.150 4.355 -2.063; H -0.229 3.731 -3.462; O 0.823 -5.420 1.467; H 1.294 -5.951 0.808; H 1.331 -4.576 1.525; O -2.203 -0.213 -4.272; H -2.676 -0.481 -3.454; H -1.626 -0.985 -4.485; O -0.520 1.832 -3.629; H -1.146 1.095 -3.849; H -0.341 1.754 -2.670; O 2.128 -1.790 -4.859; H 2.673 -2.585 -4.968; H 2.326 -1.460 -3.953; O 3.327 0.688 -5.361; H 2.969 -0.228 -5.396; H 2.545 1.270 -5.570; O 1.197 2.284 -5.702; H 0.663 2.093 -6.488; H 0.601 2.098 -4.933"}, {"species": "[Ga(C₁₀H₁₂N₂O₈)]⁻", "spin": "singlet", "coordination_number": 6, "shape": "distorted octahedral", "opposite_each_other": ["amine N of C₁₀H₁₂N₂O₈ and carboxyl O of C₁₀H₁₂N₂O₈", "amine N of C₁₀H₁₂N₂O₈ and carboxyl O of C₁₀H₁₂N₂O₈", "carboxyl O of C₁₀H₁₂N₂O₈ and carboxyl O of C₁₀H₁₂N₂O₈"], "bonds_to_the_centre": [{"donor": "carboxyl O of C₁₀H₁₂N₂O₈", "B3LYP-D4_lengths_Å": [1.958, 1.958, 1.992, 1.992], "ωB97M-V_bond_orders": [0.47, 0.47, 0.43, 0.43]}, {"donor": "amine N of C₁₀H₁₂N₂O₈", "B3LYP-D4_lengths_Å": [2.133, 2.133], "ωB97M-V_bond_orders": [0.32, 0.32]}], "ωB97M-V_charges_e": {"Ga": 1.21, "C₁₀H₁₂N₂O₈": -2.22}, "ωB97M-V_levels_eV": {"highest filled": -9.832, "lowest empty": 0.833}, "ωB97M-V_dipole_D": 19.72, "ωB97M-V_SMD_solvation_energy_kJ_per_mol": -329.6, "B3LYP-D4_zero_point_energy_kJ_per_mol": 630.5, "symmetry_number": 1.0, "searched": {"relaxations by the learned potential": 1188, "constitutions ranked by DFT": 45, "forms that DFT began to relax": 8}, "other_forms": [{"form": "[Ga(C₁₀H₁₂N₂O₈)(H₂O)]⁻", "spin": "singlet", "shape": "octahedral", "donors": {"amine N of C₁₀H₁₂N₂O₈": 2, "carboxyl O of C₁₀H₁₂N₂O₈": 3, "H₂O": 1}, "free_energy_above_it_with_no_outer_waters_kJ_per_mol": {"ωB97M-V": 27.6, "PBE0-D3(BJ)": 22.0, "r²SCAN-D4": 18.6, "LC-ωPBE-D3(BJ)": 28.9}}], "B3LYP-D4_harmonic_wavenumbers_cm⁻¹": "43 50 56 80 109 111 160 170 197 206 231 237 241 250 282 308 313 347 353 379 389 403 407 433 483 500 535 541 545 557 582 592 631 671 736 738 744 747 856 889 928 930 936 939 978 978 981 988 1008 1032 1062 1119 1125 1128 1188 1229 1255 1289 1291 1307 1320 1331 1334 1334 1342 1357 1360 1374 1389 1391 1406 1428 1432 1443 1447 1473 1480 1660 1663 1674 1684 3074 3077 3078 3079 3081 3082 3133 3136 3137 3142 3142 3145", "B3LYP-D4_atoms_Å": "Ga 0.000 0.000 0.000; O 1.416 0.148 -1.345; C 1.152 -0.437 -2.472; O 1.973 -0.566 -3.382; C -0.261 -1.022 -2.632; N -1.209 -0.351 -1.722; C -1.638 0.971 -2.242; C -1.336 2.134 -1.300; O -1.760 3.260 -1.585; O -0.635 1.871 -0.254; C -2.353 -1.175 -1.250; C -2.834 -0.661 0.108; N -1.709 -0.681 1.080; C -1.788 0.299 2.180; C -0.381 0.712 2.642; O 0.580 0.559 1.785; O -0.223 1.187 3.768; C -1.408 -2.047 1.573; C -0.137 -2.653 0.982; O 0.587 -1.888 0.244; O 0.142 -3.828 1.245; H -0.575 -0.949 -3.683; H -0.197 -2.086 -2.365; H -2.716 0.968 -2.459; H -1.120 1.186 -3.187; H -3.180 -1.143 -1.974; H -2.015 -2.216 -1.172; H -3.668 -1.283 0.466; H -3.198 0.371 0.026; H -2.361 -0.086 3.036; H -2.284 1.210 1.817; H -1.276 -2.030 2.664; H -2.248 -2.726 1.363", "its_clusters_with_outer_waters": [{"hydrogen_bonds_given_to_the_outer_waters": 0, "hydrogen_bonds_taken_from_them": 8, "ωB97M-V_charge_on_them_e": -0.47, "B3LYP-D4_bonds_to_the_centre_Å": {"carboxyl O of C₁₀H₁₂N₂O₈": [1.955, 1.958, 1.983, 2.003], "amine N of C₁₀H₁₂N₂O₈": [2.127, 2.132]}, "ωB97M-V_chemical_potential_less_that_with_no_outer_waters_kJ_per_mol": -5.7}], "the_first_cluster's_B3LYP-D4_atoms_Å": "Ga 0.000 0.000 0.000; O 1.455 0.143 -1.302; C 1.098 -0.086 -2.518; O 1.907 -0.205 -3.450; C -0.401 -0.253 -2.797; N -1.199 0.365 -1.719; C -1.303 1.837 -1.879; C -0.773 2.623 -0.684; O -0.915 3.854 -0.661; O -0.188 1.959 0.245; C -2.514 -0.272 -1.438; C -2.905 -0.038 0.023; N -1.840 -0.565 0.918; C -1.734 0.068 2.246; C -0.282 0.037 2.734; O 0.642 -0.065 1.845; O -0.046 0.134 3.949; C -1.866 -2.046 1.011; C -0.796 -2.720 0.167; O 0.144 -1.977 -0.291; O -0.855 -3.946 -0.015; H -0.644 0.164 -3.784; H -0.599 -1.334 -2.824; H -2.346 2.133 -2.057; H -0.725 2.161 -2.756; H -3.291 0.137 -2.100; H -2.428 -1.345 -1.651; H -3.866 -0.530 0.233; H -3.024 1.033 0.228; H -2.387 -0.410 2.988; H -2.018 1.127 2.168; H -1.678 -2.359 2.048; H -2.852 -2.438 0.727; O 2.673 0.068 4.401; H 1.693 0.139 4.302; H 2.831 0.046 5.357; O 0.753 -3.862 4.181; H 0.090 -3.239 4.560; H 1.533 -3.312 3.897; O 1.145 -0.625 -6.089; H 0.678 -1.474 -6.108; H 1.379 -0.493 -5.143; O -2.283 5.189 -2.664; H -3.142 5.418 -2.281; H -1.815 4.696 -1.949; O 2.780 -2.716 0.597; H 2.754 -3.703 0.570; H 1.907 -2.447 0.252; O 0.973 -5.045 -1.771; H 0.543 -5.816 -2.170; H 0.285 -4.639 -1.190; O -1.116 -2.108 5.247; H -1.040 -2.042 6.211; H -0.812 -1.239 4.907; O 2.931 -2.497 3.346; H 2.889 -1.567 3.664; H 2.871 -2.463 2.360; O 0.225 -5.553 2.103; H -0.270 -5.048 1.430; H 0.355 -4.917 2.849; O 2.526 -5.481 0.512; H 1.780 -5.573 1.151; H 2.072 -5.458 -0.361; O 4.588 -0.347 -2.704; H 5.066 -0.563 -3.518; H 3.644 -0.288 -2.978; O 1.529 -5.921 5.823; H 1.421 -6.713 5.275; H 1.248 -5.175 5.239"}], "notes_on_the_results": {"doubts": ["[Ga(C₁₀H₁₂N₂O₈)]⁻: In a cluster with outer waters: It has an imaginary wavenumber of 104i cm⁻¹, which was counted as real, so it may not be a minimum."]}, "run_times": ["a search by a learned potential (OrbMol-v2, with a cheap continuum), with single points and forces by B3LYP-D4 in C-PCM water in PySCF, 5 runs (45 to 49 atoms): 1,407 to 4,621 s each on 16 vCPUs (AMD EPYC, Intel Xeon).", "relaxation of the likeliest forms by B3LYP-D4 in C-PCM water, in PySCF, 4 runs (36 to 40 atoms): 1,143 to 1,957 s each on 16 vCPUs (AMD EPYC).", "a search by a learned potential (OrbMol-v2, with a cheap continuum), with single points by B3LYP-D4 in C-PCM water in PySCF (3 atoms): 18 s on 8 vCPUs (AMD EPYC).", "relaxation of the likeliest forms by B3LYP-D4 in C-PCM water, in PySCF (3 atoms): 17 s on 4 vCPUs (AMD EPYC).", "vibrations by B3LYP-D4 in C-PCM water, in PySCF (3 atoms): 5 s on 4 vCPUs (AMD EPYC).", "def2-TZVPD single points in PySCF, in four functionals in SMD water, and in ωB97M-V also in C-PCM and a vacuum (3 atoms): 11 s on 4 vCPUs (AMD EPYC).", "def2-TZVPD single points in PySCF, in four functionals in SMD water, and in ωB97M-V also in C-PCM and a vacuum, 16 runs (33 to 37 atoms): 866 to 1,738 s each on 16 vCPUs (AMD EPYC, Intel Xeon).", "vibrations by B3LYP-D4 in C-PCM water, in PySCF, 11 runs (33 to 37 atoms): 1,024 to 2,323 s each on 32 vCPUs (AMD EPYC, Intel Xeon).", "a search for forms with more bound waters by a learned potential (OrbMol-v2, with a cheap continuum), with single points by B3LYP-D4 in C-PCM water in PySCF, 4 runs (36 to 37 atoms): 82 to 111 s each on 16 vCPUs (AMD EPYC, Intel Xeon).", "a search of outer waters by a learned potential (OrbMol-v2, with a cheap continuum), 8 runs (69 to 73 atoms): 1,187 to 2,474 s each on 32 vCPUs (AMD EPYC, Intel Xeon).", "relaxation with outer waters by B3LYP-D4 in C-PCM water, in PySCF, 8 runs (69 to 73 atoms): 983 to 2,422 s each on 32 vCPUs (AMD EPYC, Intel Xeon).", "def2-TZVPD single points in PySCF, in three functionals in SMD water, 8 runs (69 to 73 atoms): 1,271 to 1,856 s each on 60 vCPUs (AMD EPYC, Intel Xeon).", "vibrations with outer waters by B3LYP-D4 in C-PCM water, in PySCF, 33 runs (69 to 73 atoms): 2,924 to 7,832 s each on 32 vCPUs (AMD EPYC, Intel Xeon).", "a search by a learned potential (OrbMol-v2, with a cheap continuum), with single points by B3LYP-D4 in C-PCM water in PySCF (45 atoms): 1,432 s on 16 vCPUs (AMD EPYC)."]}